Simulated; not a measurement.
{"material": "amorphous Be₀.₆Hf₀.₄O₁.₄ on GaN", "family": "amorphous insulators on GaN and silicon carbide", "design": {"channel": "GaN", "host": "Be", "guest": "Hf", "share": 0.4, "nitrogen": 0}, "what": "one periodic stack of amorphous Be₀.₆Hf₀.₄O₁.₄ and GaN(0001), with two interfaces", "formula": "Be32Ga120Hf21H18N120O83", "method": "Quenched from the melt with the learned potential PET-MAD, and partly relaxed in r²SCAN with the channel's inner planes held. The barriers use this stack's line-up, HSE06 edges for the channel, and dielectric-dependent PBE0 edges for the vibrating glass. The channel is two mirrored halves, whose backs are capped with hydrogen and face each other across a gap.", "check_against_measurements": {"summary": "Barriers for holes were compared with 18 photoemission values from three groups, mostly of simple oxides on GaN. A change of insulator within one group's values was 0.63 eV off, against 1.03 eV for predicting no change, but among the metal oxides alone it was hardly better than predicting no change. Barriers for electrons failed the same check (1.6 eV off, no better than no change), and oxynitrides, the interface's own dipole and the other properties are unchecked.", "properties": {"barrier for holes": {"bar": "missed, with an error in a change of 0.63 eV, where 0.5 was allowed and predicting no change gives 1.03", "least_change_taken_as_resolved": "0.65 eV"}}, "failed": {"barrier for electrons": "an error in a change of 1.63 eV, against a bar of 0.50 and 1.60 for predicting no change"}}, "known_limit": "Against 12 measured cases on GaN and SiC, ten of this method's conduction edges were within about 0.8 eV, as often high as low. MgO's was about 3 eV too low, and that of an oxide of Al and Ti 1.5 eV too high. So a change in the barrier for electrons between insulators was no better than predicting none.", "caveats": ["By our own rule, a cell is partly crystallised if its cations' strongest Bragg peak is over half a perfect crystal's. Glassy ones have 0.15 to 0.4 of it, and some lie between.", "The hybrid's gaps of these glasses can miss those of real films by about 2 eV either way. Silica's is 9.9 eV against a measured 8.9 (Afanas'ev and Stesmans, 2000), and MgO's barriers on GaN are 2.3 eV for holes and 0.1 for electrons, against a measured 1.2 and 2.8 (Supardan and colleagues, 2019)."], "quench_ps": 14.4, "partly_crystallised": false, "strongest_bragg_peak_of_the_cations": 0.152, "barriers_ev": {"electrons": 2.557, "holes": 1.242}, "r2scan_gap_at_one_k_point_ev": 2.302, "largest_force_left_ev_angstrom": 0.126, "structure_from_learned_potential": {"lattice_angstrom": [[9.567, 5.524, 0.0], [-9.567, 5.524, 0.0], [0.0, 0.0, 45.048]], "sites_fractional": [["Ga", 0.0018, 0.5031, 0.6187], ["Ga", 0.1813, 0.8326, 0.6264], ["Ga", 0.0092, 0.0069, 0.6241], ["Ga", 0.1697, 0.3367, 0.6237], ["Ga", 0.3317, 0.6611, 0.6202], ["Ga", 0.3363, 0.1726, 0.6215], ["Ga", 0.5074, 0.5051, 0.6214], ["Ga", 0.6718, 0.8378, 0.6214], ["Ga", 0.5059, 0.0062, 0.6234], ["Ga", 0.6664, 0.3387, 0.6215], ["Ga", 0.8391, 0.6751, 0.624], ["Ga", 0.8365, 0.1722, 0.6211], ["N", 0.1714, 0.6701, 0.6069], ["N", 0.3372, 0.0031, 0.61], ["N", 0.1685, 0.1706, 0.6083], ["N", 0.3368, 0.4979, 0.6076], ["N", 0.5008, 0.8348, 0.6094], ["N", 0.5012, 0.3373, 0.6069], ["N", 0.6747, 0.6735, 0.6075], ["N", 0.8399, 0.0047, 0.609], ["N", 0.6679, 0.1713, 0.6079], ["N", 0.8338, 0.506, 0.6085], ["N", 0.0126, 0.8384, 0.6115], ["N", 0.0044, 0.3353, 0.6075], ["Ga", 0.1676, 0.6682, 0.5643], ["Ga", 0.3333, 0.9997, 0.5659], ["Ga", 0.1666, 0.1672, 0.5652], ["Ga", 0.3334, 0.4988, 0.5647], ["Ga", 0.5002, 0.8337, 0.5653], ["Ga", 0.4998, 0.3337, 0.5644], ["Ga", 0.668, 0.6673, 0.5648], ["Ga", 0.8349, 0.0006, 0.5653], ["Ga", 0.6663, 0.1671, 0.5649], ["Ga", 0.8326, 0.501, 0.565], ["Ga", 0.0024, 0.834, 0.5666], ["Ga", 0.0012, 0.3331, 0.5646], ["N", 0.0, 0.5, 0.551], ["N", 0.1667, 0.8333, 0.551], ["N", 0.0, 0.0, 0.551], ["N", 0.1667, 0.3333, 0.551], ["N", 0.3333, 0.6667, 0.551], ["N", 0.3333, 0.1667, 0.551], ["N", 0.5, 0.5, 0.551], ["N", 0.6667, 0.8333, 0.551], ["N", 0.5, 0.0, 0.551], ["N", 0.6667, 0.3333, 0.551], ["N", 0.8333, 0.6667, 0.551], ["N", 0.8333, 0.1667, 0.551], ["Ga", 0.0, 0.5, 0.5075], ["Ga", 0.1667, 0.8333, 0.5075], ["Ga", 0.0, 0.0, 0.5075], ["Ga", 0.1667, 0.3333, 0.5075], ["Ga", 0.3333, 0.6667, 0.5075], ["Ga", 0.3333, 0.1667, 0.5075], ["Ga", 0.5, 0.5, 0.5075], ["Ga", 0.6667, 0.8333, 0.5075], ["Ga", 0.5, 0.0, 0.5075], ["Ga", 0.6667, 0.3333, 0.5075], ["Ga", 0.8333, 0.6667, 0.5075], ["Ga", 0.8333, 0.1667, 0.5075], ["N", 0.1667, 0.6667, 0.4933], ["N", 0.3333, 1.0, 0.4933], ["N", 0.1667, 0.1667, 0.4933], ["N", 0.3333, 0.5, 0.4933], ["N", 0.5, 0.8333, 0.4933], ["N", 0.5, 0.3333, 0.4933], ["N", 0.6667, 0.6667, 0.4933], ["N", 0.8333, 1.0, 0.4933], ["N", 0.6667, 0.1667, 0.4933], ["N", 0.8333, 0.5, 0.4933], ["N", 0.0, 0.8333, 0.4933], ["N", 1.0, 0.3333, 0.4933], ["Ga", 0.1667, 0.6667, 0.4499], ["Ga", 0.3333, 1.0, 0.4499], ["Ga", 0.1667, 0.1667, 0.4499], ["Ga", 0.3333, 0.5, 0.4499], ["Ga", 0.5, 0.8333, 0.4499], ["Ga", 0.5, 0.3333, 0.4499], ["Ga", 0.6667, 0.6667, 0.4499], ["Ga", 0.8333, 1.0, 0.4499], ["Ga", 0.6667, 0.1667, 0.4499], ["Ga", 0.8333, 0.5, 0.4499], ["Ga", 0.0, 0.8333, 0.4499], ["Ga", 1.0, 0.3333, 0.4499], ["N", 0.0, 0.5, 0.4357], ["N", 0.1667, 0.8333, 0.4357], ["N", 0.0, 0.0, 0.4357], ["N", 0.1667, 0.3333, 0.4357], ["N", 0.3333, 0.6667, 0.4357], ["N", 0.3333, 0.1667, 0.4357], ["N", 0.5, 0.5, 0.4357], ["N", 0.6667, 0.8333, 0.4357], ["N", 0.5, 0.0, 0.4357], ["N", 0.6667, 0.3333, 0.4357], ["N", 0.8333, 0.6667, 0.4357], ["N", 0.8333, 0.1667, 0.4357], ["Ga", 0.0, 0.5, 0.3922], ["Ga", 0.1667, 0.8333, 0.3922], ["Ga", 0.0, 0.0, 0.3922], ["Ga", 0.1667, 0.3333, 0.3922], ["Ga", 0.3333, 0.6667, 0.3922], ["Ga", 0.3333, 0.1667, 0.3922], ["Ga", 0.5, 0.5, 0.3922], ["Ga", 0.6667, 0.8333, 0.3922], ["Ga", 0.5, 0.0, 0.3922], ["Ga", 0.6667, 0.3333, 0.3922], ["Ga", 0.8333, 0.6667, 0.3922], ["Ga", 0.8333, 0.1667, 0.3922], ["N", 0.1667, 0.6667, 0.378], ["N", 0.3333, 1.0, 0.378], ["N", 0.1667, 0.1667, 0.378], ["N", 0.3333, 0.5, 0.378], ["N", 0.5, 0.8333, 0.378], ["N", 0.5, 0.3333, 0.378], ["N", 0.6667, 0.6667, 0.378], ["N", 0.8333, 1.0, 0.378], ["N", 0.6667, 0.1667, 0.378], ["N", 0.8333, 0.5, 0.378], ["N", 0.0, 0.8333, 0.378], ["N", 1.0, 0.3333, 0.378], ["H", 0.3333, 1.0, 0.3554], ["H", 0.1667, 0.1667, 0.3554], ["H", 0.3333, 0.5, 0.3554], ["H", 0.5, 0.8333, 0.3554], ["H", 0.6667, 0.6667, 0.3554], ["H", 0.6667, 0.1667, 0.3554], ["H", 0.8333, 0.5, 0.3554], ["H", 0.0, 0.8333, 0.3554], ["H", 1.0, 0.3333, 0.3554], ["Ga", 0.0008, 0.502, 0.9993], ["Ga", 0.171, 0.8359, 0.0018], ["Ga", 0.9985, 1.0, 0.0045], ["Ga", 0.1631, 0.3332, 0.998], ["Ga", 0.3294, 0.6611, 0.9983], ["Ga", 0.3296, 0.1705, 0.9976], ["Ga", 0.4991, 0.4961, 0.9997], ["Ga", 0.662, 0.8345, 1.0], ["Ga", 0.4938, 0.999, 0.0001], ["Ga", 0.6652, 0.3293, 0.0006], ["Ga", 0.8258, 0.6598, 0.0004], ["Ga", 0.8296, 0.1658, 0.0014], ["N", 0.1687, 0.6679, 0.0147], ["N", 0.3324, 0.0066, 0.0143], ["N", 0.1626, 0.1673, 0.014], ["N", 0.3316, 0.4959, 0.0138], ["N", 0.4933, 0.831, 0.0138], ["N", 0.4971, 0.3305, 0.0141], ["N", 0.6642, 0.6681, 0.014], ["N", 0.8309, 0.997, 0.0146], ["N", 0.6617, 0.1616, 0.0149], ["N", 0.8331, 0.4978, 0.0148], ["N", 0.9971, 0.8309, 0.0134], ["N", 0.9973, 0.3335, 0.0138], ["Ga", 0.1675, 0.6662, 0.0577], ["Ga", 0.334, 0.002, 0.0575], ["Ga", 0.1679, 0.1684, 0.0577], ["Ga", 0.3333, 0.4997, 0.057], ["Ga", 0.4983, 0.8326, 0.0573], ["Ga", 0.4995, 0.3329, 0.0573], ["Ga", 0.6661, 0.6667, 0.0574], ["Ga", 0.8322, 0.9993, 0.0583], ["Ga", 0.6656, 0.1661, 0.0579], ["Ga", 0.8337, 0.4993, 0.0577], ["Ga", 0.9994, 0.832, 0.058], ["Ga", 0.0005, 0.3341, 0.0572], ["N", 0.0, 0.5, 0.0719], ["N", 0.1667, 0.8333, 0.0719], ["N", 0.0, 0.0, 0.0719], ["N", 0.1667, 0.3333, 0.0719], ["N", 0.3333, 0.6667, 0.0719], ["N", 0.3333, 0.1667, 0.0719], ["N", 0.5, 0.5, 0.0719], ["N", 0.6667, 0.8333, 0.0719], ["N", 0.5, 0.0, 0.0719], ["N", 0.6667, 0.3333, 0.0719], ["N", 0.8333, 0.6667, 0.0719], ["N", 0.8333, 0.1667, 0.0719], ["Ga", 0.0, 0.5, 0.1153], ["Ga", 0.1667, 0.8333, 0.1153], ["Ga", 0.0, 0.0, 0.1153], ["Ga", 0.1667, 0.3333, 0.1153], ["Ga", 0.3333, 0.6667, 0.1153], ["Ga", 0.3333, 0.1667, 0.1153], ["Ga", 0.5, 0.5, 0.1153], ["Ga", 0.6667, 0.8333, 0.1153], ["Ga", 0.5, 0.0, 0.1153], ["Ga", 0.6667, 0.3333, 0.1153], ["Ga", 0.8333, 0.6667, 0.1153], ["Ga", 0.8333, 0.1667, 0.1153], ["N", 0.1667, 0.6667, 0.1295], ["N", 0.3333, 1.0, 0.1295], ["N", 0.1667, 0.1667, 0.1295], ["N", 0.3333, 0.5, 0.1295], ["N", 0.5, 0.8333, 0.1295], ["N", 0.5, 0.3333, 0.1295], ["N", 0.6667, 0.6667, 0.1295], ["N", 0.8333, 1.0, 0.1295], ["N", 0.6667, 0.1667, 0.1295], ["N", 0.8333, 0.5, 0.1295], ["N", 0.0, 0.8333, 0.1295], ["N", 1.0, 0.3333, 0.1295], ["Ga", 0.1667, 0.6667, 0.173], ["Ga", 0.3333, 1.0, 0.173], ["Ga", 0.1667, 0.1667, 0.173], ["Ga", 0.3333, 0.5, 0.173], ["Ga", 0.5, 0.8333, 0.173], ["Ga", 0.5, 0.3333, 0.173], ["Ga", 0.6667, 0.6667, 0.173], ["Ga", 0.8333, 1.0, 0.173], ["Ga", 0.6667, 0.1667, 0.173], ["Ga", 0.8333, 0.5, 0.173], ["Ga", 0.0, 0.8333, 0.173], ["Ga", 1.0, 0.3333, 0.173], ["N", 0.0, 0.5, 0.1872], ["N", 0.1667, 0.8333, 0.1872], ["N", 0.0, 0.0, 0.1872], ["N", 0.1667, 0.3333, 0.1872], ["N", 0.3333, 0.6667, 0.1872], ["N", 0.3333, 0.1667, 0.1872], ["N", 0.5, 0.5, 0.1872], ["N", 0.6667, 0.8333, 0.1872], ["N", 0.5, 0.0, 0.1872], ["N", 0.6667, 0.3333, 0.1872], ["N", 0.8333, 0.6667, 0.1872], ["N", 0.8333, 0.1667, 0.1872], ["Ga", 0.0, 0.5, 0.2306], ["Ga", 0.1667, 0.8333, 0.2306], ["Ga", 0.0, 0.0, 0.2306], ["Ga", 0.1667, 0.3333, 0.2306], ["Ga", 0.3333, 0.6667, 0.2306], ["Ga", 0.3333, 0.1667, 0.2306], ["Ga", 0.5, 0.5, 0.2306], ["Ga", 0.6667, 0.8333, 0.2306], ["Ga", 0.5, 0.0, 0.2306], ["Ga", 0.6667, 0.3333, 0.2306], ["Ga", 0.8333, 0.6667, 0.2306], ["Ga", 0.8333, 0.1667, 0.2306], ["N", 0.1667, 0.6667, 0.2448], ["N", 0.3333, 1.0, 0.2448], ["N", 0.1667, 0.1667, 0.2448], ["N", 0.3333, 0.5, 0.2448], ["N", 0.5, 0.8333, 0.2448], ["N", 0.5, 0.3333, 0.2448], ["N", 0.6667, 0.6667, 0.2448], ["N", 0.8333, 1.0, 0.2448], ["N", 0.6667, 0.1667, 0.2448], ["N", 0.8333, 0.5, 0.2448], ["N", 0.0, 0.8333, 0.2448], ["N", 1.0, 0.3333, 0.2448], ["H", 0.3333, 1.0, 0.2675], ["H", 0.1667, 0.1667, 0.2675], ["H", 0.3333, 0.5, 0.2675], ["H", 0.5, 0.8333, 0.2675], ["H", 0.6667, 0.6667, 0.2675], ["H", 0.6667, 0.1667, 0.2675], ["H", 0.8333, 0.5, 0.2675], ["H", 0.0, 0.8333, 0.2675], ["H", 1.0, 0.3333, 0.2675], ["O", 0.0281, 0.3316, 0.7936], ["O", 0.717, 0.2025, 0.7074], ["O", 0.1292, 0.4637, 0.911], ["O", 0.988, 0.1234, 0.8324], ["Hf", 0.5972, 0.427, 0.7693], ["O", 0.2388, 0.801, 0.6652], ["Be", 0.3675, 0.2696, 0.881], ["O", 0.7622, 0.7973, 0.7604], ["O", 0.3996, 0.5687, 0.8988], ["O", 0.7278, 0.5944, 0.8481], ["O", 0.2036, 0.4531, 0.7554], ["Hf", 0.5244, 0.7193, 0.8021], ["O", 0.3361, 0.1999, 0.6619], ["O", 0.036, 0.8959, 0.8442], ["O", 0.9456, 0.0191, 0.8814], ["O", 0.714, 0.2425, 0.8151], ["O", 0.4277, 0.0649, 0.8055], ["O", 0.5799, 0.5692, 0.7989], ["Hf", 0.5081, 0.66, 0.9364], ["Be", 0.6334, 0.7145, 0.7418], ["O", 0.9634, 0.7582, 0.7813], ["Be", 0.3809, 0.3582, 0.7185], ["O", 0.3839, 0.1469, 0.8617], ["O", 0.0214, 0.5144, 0.6584], ["O", 0.4857, 0.6937, 0.7515], ["O", 0.0479, 0.6864, 0.8562], ["O", 0.6654, 0.326, 0.9606], ["O", 0.2505, 0.225, 0.9063], ["O", 0.2956, 0.1822, 0.9583], ["Hf", 0.6711, 0.4596, 0.9323], ["Be", 0.4842, 0.2825, 0.676], ["O", 0.7433, 0.356, 0.7558], ["Be", 0.858, 0.509, 0.7383], ["O", 0.3171, 0.8583, 0.8617], ["Hf", 0.5976, 0.0431, 0.8006], ["Be", 0.2329, 0.4644, 0.6856], ["O", 0.565, 0.8379, 0.9069], ["Be", 0.916, 0.1458, 0.9385], ["O", 0.5149, 0.3577, 0.7066], ["O", 0.5545, 0.0593, 0.8955], ["Be", 0.3223, 0.956, 0.9443], ["Be", 0.336, 0.9532, 0.7778], ["O", 0.4973, 0.3275, 0.8128], ["O", 0.8489, 0.4853, 0.7031], ["Be", 0.0566, 0.2993, 0.7586], ["O", 0.0125, 0.0819, 0.9392], ["Be", 0.4394, 0.1724, 0.8283], ["O", 0.8056, 0.1333, 0.9618], ["Be", 0.46, 0.13, 0.8925], ["O", 0.8167, 0.1932, 0.6609], ["Hf", 0.1398, 0.0534, 0.7393], ["O", 0.1837, 0.8514, 0.9609], ["Be", 0.345, 0.1846, 0.9256], ["O", 0.7602, 0.5807, 0.7416], ["Hf", 0.9187, 0.3583, 0.6907], ["O", 0.8343, 0.7002, 0.6655], ["Be", 0.3614, 0.5186, 0.7437], ["O", 0.636, 0.8426, 0.9593], ["O", 0.2315, 0.2113, 0.7114], ["O", 0.6825, 0.0334, 0.8465], ["O", 0.0341, 0.1354, 0.7618], ["Hf", 0.9199, 0.6936, 0.8248], ["O", 0.6744, 0.8425, 0.6629], ["Be", 0.9881, 0.9843, 0.9119], ["O", 0.8277, 0.6376, 0.9598], ["Be", 0.6713, 0.118, 0.6792], ["O", 0.9599, 0.3207, 0.7341], ["Hf", 0.8549, 0.8832, 0.689], ["Be", 0.4557, 0.8258, 0.7405], ["O", 0.3114, 0.5979, 0.8036], ["O", 0.3104, 0.6125, 0.6613], ["O", 0.3268, 0.6211, 0.9574], ["Be", 0.9985, 0.009, 0.8507], ["Hf", 0.2337, 0.7067, 0.827], ["O", 0.0168, 0.8588, 0.9123], ["Be", 0.2521, 0.5208, 0.8888], ["O", 0.4275, 0.4194, 0.7519], ["O", 0.7627, 0.501, 0.8014], ["O", 0.52, 0.0153, 0.6653], ["O", 0.0123, 0.567, 0.7523], ["Be", 0.1673, 0.6279, 0.6738], ["O", 0.277, 0.0273, 0.7565], ["Be", 0.2162, 0.4467, 0.7919], ["Hf", 0.0188, 0.5174, 0.8841], ["Hf", 0.6362, 0.0133, 0.9327], ["O", 0.1681, 0.3248, 0.6654], ["O", 0.4705, 0.9932, 0.9581], ["O", 0.4352, 0.8134, 0.7056], ["Hf", 0.0123, 0.6939, 0.9386], ["O", 0.3609, 0.4965, 0.7073], ["Hf", 0.56, 0.5838, 0.8719], ["Be", 0.7581, 0.2322, 0.7399], ["O", 0.5626, 0.7334, 0.8483], ["Be", 0.1957, 0.1978, 0.6765], ["O", 0.5054, 0.2915, 0.908], ["O", 0.538, 0.5435, 0.6613], ["Be", 0.1748, 0.2165, 0.9391], ["O", 0.8001, 0.9886, 0.7163], ["O", 0.2058, 0.5657, 0.8604], ["O", 0.635, 0.3549, 0.6612], ["Be", 0.0958, 0.4954, 0.7373], ["O", 0.2163, 0.7997, 0.7892], ["O", 0.3188, 0.0249, 0.9139], ["Hf", 0.5125, 0.89, 0.8674], ["O", 0.9236, 0.3428, 0.8605], ["O", 0.2417, 0.3311, 0.8084], ["O", 0.5305, 0.5103, 0.959], ["Be", 0.3909, 0.8845, 0.6806], ["Be", 0.3749, 0.3575, 0.8241], ["O", 0.6514, 0.6216, 0.9108], ["O", 0.1459, 0.7198, 0.9062], ["O", 0.8635, 0.5216, 0.9107], ["Be", 0.8693, 0.747, 0.7539], ["Be", 0.0668, 0.6905, 0.7772], ["O", 0.467, 0.9318, 0.7631], ["Hf", 0.6964, 0.5284, 0.6914], ["O", 0.9729, 0.8721, 0.7246], ["O", 0.6841, 0.9145, 0.7942], ["O", 0.7509, 0.1363, 0.766], ["Hf", 0.4987, 0.6822, 0.6843], ["O", 0.6594, 0.6914, 0.7089], ["O", 0.1361, 0.5195, 0.7026], ["O", 0.025, 0.0296, 0.6662], ["O", 0.8248, 0.1326, 0.91], ["O", 0.0179, 0.5798, 0.8089], ["Be", 0.0827, 0.2458, 0.8129], ["Be", 0.1597, 0.4861, 0.9458], ["Hf", 0.8659, 0.1459, 0.8662], ["Hf", 0.8675, 0.3832, 0.7936], ["O", 0.1506, 0.3379, 0.9573], ["O", 0.0473, 0.5388, 0.9595], ["Hf", 0.8239, 0.0042, 0.7595], ["Be", 0.6413, 0.4907, 0.822], ["O", 0.4522, 0.8451, 0.8213], ["Hf", 0.1629, 0.8827, 0.881], ["O", 0.4105, 0.3977, 0.8576]]}, "structure_after_r2scan": {"lattice_angstrom": [[9.567, 5.524, 0.0], [-9.567, 5.524, 0.0], [0.0, 0.0, 45.048]], "sites_fractional": [["Ga", 0.9999, 0.4998, 0.6194], ["Ga", 0.1789, 0.8294, 0.6267], ["Ga", 0.0067, 0.0039, 0.6244], ["Ga", 0.1682, 0.334, 0.624], ["Ga", 0.3301, 0.6581, 0.6206], ["Ga", 0.3346, 0.1699, 0.6217], ["Ga", 0.5059, 0.5028, 0.6216], ["Ga", 0.67, 0.8348, 0.6217], ["Ga", 0.504, 0.0026, 0.6234], ["Ga", 0.6646, 0.3357, 0.6217], ["Ga", 0.8371, 0.672, 0.6243], ["Ga", 0.8348, 0.1693, 0.6215], ["N", 0.1694, 0.6669, 0.6073], ["N", 0.3356, 0.0004, 0.6101], ["N", 0.1669, 0.1679, 0.6085], ["N", 0.3351, 0.4954, 0.6077], ["N", 0.4991, 0.8317, 0.6094], ["N", 0.4996, 0.3348, 0.607], ["N", 0.6733, 0.6711, 0.6076], ["N", 0.838, 0.0021, 0.6091], ["N", 0.6665, 0.1687, 0.6081], ["N", 0.8325, 0.5033, 0.6088], ["N", 0.0106, 0.8357, 0.6116], ["N", 0.003, 0.3327, 0.6078], ["Ga", 0.1674, 0.6679, 0.5646], ["Ga", 0.3331, 0.9994, 0.5661], ["Ga", 0.1664, 0.1671, 0.5654], ["Ga", 0.3332, 0.4984, 0.5649], ["Ga", 0.4999, 0.8333, 0.5654], ["Ga", 0.4997, 0.3337, 0.5646], ["Ga", 0.6679, 0.6671, 0.5649], ["Ga", 0.8345, 0.0003, 0.5655], ["Ga", 0.6662, 0.167, 0.565], ["Ga", 0.8325, 0.5009, 0.5652], ["Ga", 0.002, 0.8336, 0.5667], ["Ga", 0.0011, 0.3329, 0.5649], ["N", 0.0, 0.5, 0.551], ["N", 0.1667, 0.8333, 0.551], ["N", 0.0, 0.0, 0.551], ["N", 0.1667, 0.3333, 0.551], ["N", 0.3333, 0.6667, 0.551], ["N", 0.3333, 0.1667, 0.551], ["N", 0.5, 0.5, 0.551], ["N", 0.6667, 0.8333, 0.551], ["N", 0.5, 0.0, 0.551], ["N", 0.6667, 0.3333, 0.551], ["N", 0.8333, 0.6667, 0.551], ["N", 0.8333, 0.1667, 0.551], ["Ga", 0.0, 0.5, 0.5075], ["Ga", 0.1667, 0.8333, 0.5075], ["Ga", 0.0, 0.0, 0.5075], ["Ga", 0.1667, 0.3333, 0.5075], ["Ga", 0.3333, 0.6667, 0.5075], ["Ga", 0.3333, 0.1667, 0.5075], ["Ga", 0.5, 0.5, 0.5075], ["Ga", 0.6667, 0.8333, 0.5075], ["Ga", 0.5, 0.0, 0.5075], ["Ga", 0.6667, 0.3333, 0.5075], ["Ga", 0.8333, 0.6667, 0.5075], ["Ga", 0.8333, 0.1667, 0.5075], ["N", 0.1667, 0.6667, 0.4933], ["N", 0.3333, 1.0, 0.4933], ["N", 0.1667, 0.1667, 0.4933], ["N", 0.3333, 0.5, 0.4933], ["N", 0.5, 0.8333, 0.4933], ["N", 0.5, 0.3333, 0.4933], ["N", 0.6667, 0.6667, 0.4933], ["N", 0.8333, 1.0, 0.4933], ["N", 0.6667, 0.1667, 0.4933], ["N", 0.8333, 0.5, 0.4933], ["N", 0.0, 0.8333, 0.4933], ["N", 1.0, 0.3333, 0.4933], ["Ga", 0.1667, 0.6667, 0.4499], ["Ga", 0.3333, 1.0, 0.4499], ["Ga", 0.1667, 0.1667, 0.4499], ["Ga", 0.3333, 0.5, 0.4499], ["Ga", 0.5, 0.8333, 0.4499], ["Ga", 0.5, 0.3333, 0.4499], ["Ga", 0.6667, 0.6667, 0.4499], ["Ga", 0.8333, 1.0, 0.4499], ["Ga", 0.6667, 0.1667, 0.4499], ["Ga", 0.8333, 0.5, 0.4499], ["Ga", 0.0, 0.8333, 0.4499], ["Ga", 1.0, 0.3333, 0.4499], ["N", 0.0, 0.5, 0.4357], ["N", 0.1667, 0.8333, 0.4357], ["N", 0.0, 0.0, 0.4357], ["N", 0.1667, 0.3333, 0.4357], ["N", 0.3333, 0.6667, 0.4357], ["N", 0.3333, 0.1667, 0.4357], ["N", 0.5, 0.5, 0.4357], ["N", 0.6667, 0.8333, 0.4357], ["N", 0.5, 0.0, 0.4357], ["N", 0.6667, 0.3333, 0.4357], ["N", 0.8333, 0.6667, 0.4357], ["N", 0.8333, 0.1667, 0.4357], ["Ga", 0.0, 0.5, 0.3922], ["Ga", 0.1667, 0.8333, 0.3922], ["Ga", 0.0, 0.0, 0.3922], ["Ga", 0.1667, 0.3333, 0.3922], ["Ga", 0.3333, 0.6667, 0.3922], ["Ga", 0.3333, 0.1667, 0.3922], ["Ga", 0.5, 0.5, 0.3922], ["Ga", 0.6667, 0.8333, 0.3922], ["Ga", 0.5, 0.0, 0.3922], ["Ga", 0.6667, 0.3333, 0.3922], ["Ga", 0.8333, 0.6667, 0.3922], ["Ga", 0.8333, 0.1667, 0.3922], ["N", 0.1667, 0.6667, 0.378], ["N", 0.3333, 1.0, 0.378], ["N", 0.1667, 0.1667, 0.378], ["N", 0.3333, 0.5, 0.378], ["N", 0.5, 0.8333, 0.378], ["N", 0.5, 0.3333, 0.378], ["N", 0.6667, 0.6667, 0.378], ["N", 0.8333, 1.0, 0.378], ["N", 0.6667, 0.1667, 0.378], ["N", 0.8333, 0.5, 0.378], ["N", 0.0, 0.8333, 0.378], ["N", 1.0, 0.3333, 0.378], ["H", 0.3333, 1.0, 0.3554], ["H", 0.1667, 0.1667, 0.3554], ["H", 0.3333, 0.5, 0.3554], ["H", 0.5, 0.8333, 0.3554], ["H", 0.6667, 0.6667, 0.3554], ["H", 0.6667, 0.1667, 0.3554], ["H", 0.8333, 0.5, 0.3554], ["H", 0.0, 0.8333, 0.3554], ["H", 1.0, 0.3333, 0.3554], ["Ga", 0.0012, 0.5024, 0.9995], ["Ga", 0.171, 0.8362, 0.002], ["Ga", 0.999, 0.0014, 0.0032], ["Ga", 0.1643, 0.334, 0.9986], ["Ga", 0.3303, 0.6619, 0.9985], ["Ga", 0.3303, 0.1712, 0.9981], ["Ga", 0.4995, 0.4966, 0.9999], ["Ga", 0.6622, 0.8345, 0.9999], ["Ga", 0.4941, 0.9995, 0.0002], ["Ga", 0.6659, 0.3306, 0.0011], ["Ga", 0.8266, 0.6607, 0.0003], ["Ga", 0.8296, 0.1663, 0.001], ["N", 0.1694, 0.6685, 0.0149], ["N", 0.3327, 0.0068, 0.0145], ["N", 0.1629, 0.1676, 0.0142], ["N", 0.3327, 0.4972, 0.0141], ["N", 0.4941, 0.832, 0.0139], ["N", 0.4979, 0.3314, 0.0144], ["N", 0.6649, 0.6686, 0.0141], ["N", 0.8316, 0.9978, 0.0143], ["N", 0.6622, 0.1621, 0.0149], ["N", 0.8341, 0.4991, 0.0149], ["N", 0.9976, 0.8324, 0.0132], ["N", 0.9974, 0.3334, 0.0139], ["Ga", 0.1676, 0.6663, 0.0576], ["Ga", 0.3341, 0.002, 0.0576], ["Ga", 0.1674, 0.1681, 0.0576], ["Ga", 0.3334, 0.4998, 0.0571], ["Ga", 0.4982, 0.8327, 0.0572], ["Ga", 0.4995, 0.3331, 0.0574], ["Ga", 0.6662, 0.6668, 0.0573], ["Ga", 0.8324, 0.9995, 0.058], ["Ga", 0.6657, 0.166, 0.0578], ["Ga", 0.834, 0.4996, 0.0576], ["Ga", 0.9994, 0.8325, 0.0577], ["Ga", 0.0002, 0.3339, 0.0571], ["N", 0.0, 0.5, 0.0719], ["N", 0.1667, 0.8333, 0.0719], ["N", 0.0, 0.0, 0.0719], ["N", 0.1667, 0.3333, 0.0719], ["N", 0.3333, 0.6667, 0.0719], ["N", 0.3333, 0.1667, 0.0719], ["N", 0.5, 0.5, 0.0719], ["N", 0.6667, 0.8333, 0.0719], ["N", 0.5, 0.0, 0.0719], ["N", 0.6667, 0.3333, 0.0719], ["N", 0.8333, 0.6667, 0.0719], ["N", 0.8333, 0.1667, 0.0719], ["Ga", 0.0, 0.5, 0.1153], ["Ga", 0.1667, 0.8333, 0.1153], ["Ga", 0.0, 0.0, 0.1153], ["Ga", 0.1667, 0.3333, 0.1153], ["Ga", 0.3333, 0.6667, 0.1153], ["Ga", 0.3333, 0.1667, 0.1153], ["Ga", 0.5, 0.5, 0.1153], ["Ga", 0.6667, 0.8333, 0.1153], ["Ga", 0.5, 0.0, 0.1153], ["Ga", 0.6667, 0.3333, 0.1153], ["Ga", 0.8333, 0.6667, 0.1153], ["Ga", 0.8333, 0.1667, 0.1153], ["N", 0.1667, 0.6667, 0.1295], ["N", 0.3333, 1.0, 0.1295], ["N", 0.1667, 0.1667, 0.1295], ["N", 0.3333, 0.5, 0.1295], ["N", 0.5, 0.8333, 0.1295], ["N", 0.5, 0.3333, 0.1295], ["N", 0.6667, 0.6667, 0.1295], ["N", 0.8333, 1.0, 0.1295], ["N", 0.6667, 0.1667, 0.1295], ["N", 0.8333, 0.5, 0.1295], ["N", 0.0, 0.8333, 0.1295], ["N", 1.0, 0.3333, 0.1295], ["Ga", 0.1667, 0.6667, 0.173], ["Ga", 0.3333, 1.0, 0.173], ["Ga", 0.1667, 0.1667, 0.173], ["Ga", 0.3333, 0.5, 0.173], ["Ga", 0.5, 0.8333, 0.173], ["Ga", 0.5, 0.3333, 0.173], ["Ga", 0.6667, 0.6667, 0.173], ["Ga", 0.8333, 1.0, 0.173], ["Ga", 0.6667, 0.1667, 0.173], ["Ga", 0.8333, 0.5, 0.173], ["Ga", 0.0, 0.8333, 0.173], ["Ga", 1.0, 0.3333, 0.173], ["N", 0.0, 0.5, 0.1872], ["N", 0.1667, 0.8333, 0.1872], ["N", 0.0, 0.0, 0.1872], ["N", 0.1667, 0.3333, 0.1872], ["N", 0.3333, 0.6667, 0.1872], ["N", 0.3333, 0.1667, 0.1872], ["N", 0.5, 0.5, 0.1872], ["N", 0.6667, 0.8333, 0.1872], ["N", 0.5, 0.0, 0.1872], ["N", 0.6667, 0.3333, 0.1872], ["N", 0.8333, 0.6667, 0.1872], ["N", 0.8333, 0.1667, 0.1872], ["Ga", 0.0, 0.5, 0.2306], ["Ga", 0.1667, 0.8333, 0.2306], ["Ga", 0.0, 0.0, 0.2306], ["Ga", 0.1667, 0.3333, 0.2306], ["Ga", 0.3333, 0.6667, 0.2306], ["Ga", 0.3333, 0.1667, 0.2306], ["Ga", 0.5, 0.5, 0.2306], ["Ga", 0.6667, 0.8333, 0.2306], ["Ga", 0.5, 0.0, 0.2306], ["Ga", 0.6667, 0.3333, 0.2306], ["Ga", 0.8333, 0.6667, 0.2306], ["Ga", 0.8333, 0.1667, 0.2306], ["N", 0.1667, 0.6667, 0.2448], ["N", 0.3333, 1.0, 0.2448], ["N", 0.1667, 0.1667, 0.2448], ["N", 0.3333, 0.5, 0.2448], ["N", 0.5, 0.8333, 0.2448], ["N", 0.5, 0.3333, 0.2448], ["N", 0.6667, 0.6667, 0.2448], ["N", 0.8333, 1.0, 0.2448], ["N", 0.6667, 0.1667, 0.2448], ["N", 0.8333, 0.5, 0.2448], ["N", 0.0, 0.8333, 0.2448], ["N", 1.0, 0.3333, 0.2448], ["H", 0.3333, 1.0, 0.2675], ["H", 0.1667, 0.1667, 0.2675], ["H", 0.3333, 0.5, 0.2675], ["H", 0.5, 0.8333, 0.2675], ["H", 0.6667, 0.6667, 0.2675], ["H", 0.6667, 0.1667, 0.2675], ["H", 0.8333, 0.5, 0.2675], ["H", 0.0, 0.8333, 0.2675], ["H", 1.0, 0.3333, 0.2675], ["O", 0.0232, 0.3219, 0.793], ["O", 0.7071, 0.1913, 0.7073], ["O", 0.1264, 0.4599, 0.9118], ["O", 0.9792, 0.1106, 0.831], ["Hf", 0.5923, 0.4203, 0.77], ["O", 0.2329, 0.7955, 0.6657], ["Be", 0.3527, 0.2603, 0.8802], ["O", 0.7582, 0.79, 0.7609], ["O", 0.3963, 0.5632, 0.8991], ["O", 0.7219, 0.5809, 0.8488], ["O", 0.2026, 0.4478, 0.7558], ["Hf", 0.5207, 0.7117, 0.8028], ["O", 0.3334, 0.1954, 0.6622], ["O", 0.0302, 0.8872, 0.844], ["O", 0.9598, 0.0254, 0.8816], ["O", 0.7154, 0.2346, 0.8151], ["O", 0.4212, 0.0537, 0.8066], ["O", 0.5749, 0.5604, 0.8002], ["Hf", 0.5066, 0.6563, 0.9363], ["Be", 0.6298, 0.7094, 0.7421], ["O", 0.9568, 0.7454, 0.7816], ["Be", 0.378, 0.3538, 0.719], ["O", 0.3718, 0.1376, 0.8623], ["O", 0.0172, 0.5058, 0.6591], ["O", 0.4824, 0.6887, 0.7516], ["O", 0.0436, 0.6798, 0.8566], ["O", 0.6674, 0.3289, 0.9613], ["O", 0.2491, 0.2251, 0.9074], ["O", 0.2959, 0.182, 0.9588], ["Hf", 0.6706, 0.4571, 0.9321], ["Be", 0.4817, 0.2778, 0.6763], ["O", 0.7276, 0.3423, 0.7554], ["Be", 0.8488, 0.4966, 0.7386], ["O", 0.3127, 0.8525, 0.8615], ["Hf", 0.593, 0.0357, 0.8013], ["Be", 0.2303, 0.461, 0.6861], ["O", 0.5604, 0.8317, 0.9071], ["Be", 0.9087, 0.1357, 0.9383], ["O", 0.5109, 0.3514, 0.7068], ["O", 0.5482, 0.0524, 0.8956], ["Be", 0.3207, 0.9557, 0.9447], ["Be", 0.3295, 0.9423, 0.7784], ["O", 0.4916, 0.3171, 0.8134], ["O", 0.8431, 0.4745, 0.7038], ["Be", 0.0557, 0.2906, 0.7581], ["O", 0.0116, 0.0795, 0.9408], ["Be", 0.43, 0.1621, 0.8288], ["O", 0.8022, 0.1319, 0.9614], ["Be", 0.4554, 0.1251, 0.8932], ["O", 0.8141, 0.1842, 0.6615], ["Hf", 0.1356, 0.0458, 0.7394], ["O", 0.1828, 0.8504, 0.9613], ["Be", 0.3459, 0.185, 0.9261], ["O", 0.7561, 0.5731, 0.7418], ["Hf", 0.9145, 0.3486, 0.6917], ["O", 0.8304, 0.6927, 0.6659], ["Be", 0.3588, 0.5146, 0.7439], ["O", 0.6341, 0.8397, 0.9594], ["O", 0.2294, 0.2067, 0.7119], ["O", 0.6782, 0.0258, 0.8471], ["O", 0.0306, 0.1265, 0.7623], ["Hf", 0.9136, 0.683, 0.8253], ["O", 0.671, 0.8364, 0.663], ["Be", 0.9955, 0.9879, 0.9126], ["O", 0.8285, 0.6385, 0.9599], ["Be", 0.6672, 0.1076, 0.6791], ["O", 0.9677, 0.3124, 0.7327], ["Hf", 0.852, 0.8765, 0.6893], ["Be", 0.4497, 0.8183, 0.7408], ["O", 0.3077, 0.5875, 0.8045], ["O", 0.3079, 0.6096, 0.6615], ["O", 0.3277, 0.6214, 0.9578], ["Be", 0.9975, 0.0036, 0.8502], ["Hf", 0.2296, 0.6979, 0.8273], ["O", 0.0189, 0.8591, 0.9128], ["Be", 0.2486, 0.5159, 0.8894], ["O", 0.4251, 0.4159, 0.7523], ["O", 0.7566, 0.4904, 0.8014], ["O", 0.5161, 0.0066, 0.6651], ["O", 0.0001, 0.5479, 0.7536], ["Be", 0.1626, 0.6224, 0.6742], ["O", 0.2696, 0.0194, 0.7579], ["Be", 0.2134, 0.438, 0.7921], ["Hf", 0.016, 0.5125, 0.8846], ["Hf", 0.6318, 0.0077, 0.9325], ["O", 0.1667, 0.321, 0.6658], ["O", 0.4689, 0.9927, 0.9584], ["O", 0.4305, 0.808, 0.7059], ["Hf", 0.0126, 0.6937, 0.9385], ["O", 0.3579, 0.4914, 0.7077], ["Hf", 0.554, 0.5745, 0.8718], ["Be", 0.7179, 0.2089, 0.7402], ["O", 0.5609, 0.7272, 0.8487], ["Be", 0.1979, 0.1982, 0.6771], ["O", 0.505, 0.2857, 0.9088], ["O", 0.5328, 0.5379, 0.6616], ["Be", 0.1757, 0.2176, 0.9402], ["O", 0.7918, 0.9766, 0.7167], ["O", 0.2037, 0.5607, 0.8611], ["O", 0.6318, 0.3492, 0.6614], ["Be", 0.0916, 0.4841, 0.7374], ["O", 0.2097, 0.7873, 0.7891], ["O", 0.3157, 0.0224, 0.9145], ["Hf", 0.5078, 0.8829, 0.8677], ["O", 0.922, 0.335, 0.8619], ["O", 0.2359, 0.3192, 0.8079], ["O", 0.5308, 0.5092, 0.9594], ["Be", 0.3857, 0.8779, 0.6808], ["Be", 0.3696, 0.3487, 0.8239], ["O", 0.6477, 0.6161, 0.9104], ["O", 0.1446, 0.7163, 0.9064], ["O", 0.863, 0.5181, 0.9113], ["Be", 0.8645, 0.7382, 0.7543], ["Be", 0.0587, 0.6773, 0.778], ["O", 0.4602, 0.9244, 0.7633], ["Hf", 0.6935, 0.5219, 0.6921], ["O", 0.9694, 0.8648, 0.7247], ["O", 0.6794, 0.9081, 0.7944], ["O", 0.7406, 0.1264, 0.765], ["Hf", 0.496, 0.6776, 0.6848], ["O", 0.655, 0.684, 0.7094], ["O", 0.1359, 0.5187, 0.7031], ["O", 0.0192, 0.0229, 0.6663], ["O", 0.8195, 0.1177, 0.9095], ["O", 0.0113, 0.5686, 0.8098], ["Be", 0.0759, 0.2312, 0.8111], ["Be", 0.159, 0.4849, 0.9463], ["Hf", 0.8646, 0.1388, 0.8657], ["Hf", 0.8655, 0.3757, 0.7926], ["O", 0.1543, 0.3396, 0.9581], ["O", 0.0478, 0.5387, 0.9599], ["Hf", 0.8183, 0.9976, 0.7598], ["Be", 0.6366, 0.4793, 0.8224], ["O", 0.4479, 0.8357, 0.8217], ["Hf", 0.1606, 0.8787, 0.8806], ["O", 0.4008, 0.3889, 0.8575]]}, "definitions": "The barrier for holes is the channel's valence edge less the insulator's, and that for electrons is the insulator's conduction edge less the channel's. By our own rule, the glass's valence edge passes over one filled level for every 20 anions, which in oxides usually puts it 0.2 to 0.7 eV under the highest, and with nitrogen can put it further. Its conduction edge passes over up to as many empty levels that are spread over fewer than ten atoms.", "run_times": ["r²SCAN and HSE06 on the channel's crystal (4 atoms): 11 s on 16 vCPUs (Intel Xeon).", "melt, quench and vibrations of the glass with PET-MAD, 6 runs (120 atoms): 1,316 to 4,186 s each on 4 vCPUs (AMD EPYC, Intel Xeon).", "r²SCAN relaxation of the glass in the DFT code, 6 runs (120 atoms): 196 to 1,055 s each on 16 vCPUs (AMD EPYC, Intel Xeon).", "levels of the glass in the DFT code, once with HSE06 and twice with dielectric-dependent PBE0, 6 runs (120 atoms): 458 to 954 s each on 16 vCPUs (AMD EPYC, Intel Xeon).", "melt and quench of the insulator on the channel with PET-MAD, 10 runs (304 atoms): 1,325 to 2,072 s each on 16 vCPUs (AMD EPYC, Intel Xeon).", "r²SCAN relaxation of the stack in the DFT code, 10 runs (394 atoms): 424 to 914 s each on 16 vCPUs (AMD EPYC, Intel Xeon)."]}